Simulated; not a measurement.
{"formula": "SrBi4Ti4O15", "space_group": "Cmc2_1", "property": "relaxed structure and formation energy", "method": {"name": "r²SCAN", "program": "dft", "known_error": "On oxides and halides in our tests, it missed measured formation enthalpies by 0.07 eV per atom and volumes by 1% on average. Its competing phases and elements may have used any of our builds. Put on one zero, their energies agreed within 0.13 meV per atom in nine of ten, but about one magnetic run in fifty ended in another state."}, "notes": ["The values with spin–orbit coupling rest on a further run, with no atom moved. All the others leave it out. In our tests on four compounds of Pb, formation energies lay 0.12 eV per atom below measured enthalpies on average without the coupling, and 0.03 below with it.", "The hull is built from a list of measured and predicted phases of these elements, in the same method. Most of those were relaxed by a learned potential and then loosely by DFT, which in a few left the potential's cell as it was.", "In our tests the cohesive energies of 22 transition metals missed by 0.4 eV per atom on average, and a compound carries its elements' errors in proportion.", "Without spin–orbit coupling, which lowers free atoms of Tl, Pb, Bi and Po, the cohesive energy is too high.", "A label such as Bi1 counts that element's sites, in the structure's order.", "Our list of phases has no other structure of this formula, so none was compared.", "The relaxed crystal is itself among the listed phases, one from the Materials Project.", "With spin–orbit coupling a gap in r²SCAN is usually too narrow, so it needn't be nearer the real one than the gap without."], "caution": "Some of these results are doubtful; see the notes after them.", "structure": {"cell": {"a": 40.734, "b": 5.464, "c": 5.511}, "sites": [["Sr", "4a", 0, 0.2446, -0.0098], ["Bi", "8b", 0.1019, 0.2465, 0.0404], ["Bi", "8b", 0.2189, 0.2747, 0.0687], ["Ti", "8b", 0.0478, 0.2504, 0.4886], ["Ti", "8b", 0.1509, 0.2495, 0.4901], ["O", "4a", 0, 0.2964, 0.458], ["O", "8b", 0.0428, 0.0215, 0.728], ["O", "8b", 0.0531, 0.4721, 0.1809], ["O", "8b", 0.0955, 0.1912, 0.441], ["O", "8b", 0.1371, 0.4832, 0.7332], ["O", "8b", 0.1473, 0.0363, 0.1839], ["O", "8b", 0.1934, 0.3081, 0.4766], ["O", "8b", 0.2499, 0.013, 0.2857]], "relaxed_in": "r²SCAN", "before_relaxation": {"source": "a calculated one from the Materials Project", "space_group": "Cmc2_1", "cell": {"a": 41.21, "b": 5.499, "c": 5.556}, "sites": [["Sr", "4a", 0, 0.2422, 0], ["Bi", "8b", 0.1028, 0.2435, 0.0429], ["Bi", "8b", 0.2192, 0.2793, 0.0274], ["Ti", "8b", 0.048, 0.2524, 0.4916], ["Ti", "8b", 0.1522, 0.2513, 0.4902], ["O", "4a", 0, 0.3002, 0.4564], ["O", "8b", 0.0428, 0.0315, 0.7357], ["O", "8b", 0.0537, 0.4617, 0.1697], ["O", "8b", 0.0955, 0.1885, 0.4431], ["O", "8b", 0.1383, 0.4869, 0.733], ["O", "8b", 0.1484, 0.0299, 0.191], ["O", "8b", 0.1946, 0.3118, 0.4758], ["O", "8b", 0.2489, 0.0055, 0.2607]]}}, "values": {"formation_energy_eV_per_atom": -2.53, "energy_above_hull_meV_per_atom": 3, "cohesive_energy_eV_per_atom": 5.54, "band_gap_eV": 2.99, "gap_is_direct": false, "least_direct_gap_eV": 3.03, "density_g_per_cm3": 7.34, "volume_Å3_per_atom": 12.78, "magnetic_order": "none", "formation_energy_with_spin_orbit_eV_per_atom": -2.449, "band_gap_with_spin_orbit_eV": 2.82, "least_direct_gap_with_spin_orbit_eV": 2.87, "dimensions_of_bonding": 3, "is_polar": true, "nearest_neighbours_Å": {"Ti–O": 1.76, "Bi–O": 2.18, "Sr–O": 2.51}, "neighbours": {"Sr": "12 O at 2.51 to 3.16 Å [distorted SrO₁₂ cuboctahedron]", "Bi1": "7 O (6 at 2.24 to 2.57 and 1 at 3.00 Å) [3 more O at 3.11 to 3.20 Å]", "Bi2": "6 O at 2.18 to 2.56 Å", "Ti1": "6 O at 1.83 to 2.09 Å [TiO₆ octahedron, uneven bonds, angles 82 to 99°]", "Ti2": "6 O at 1.76 to 2.30 Å [TiO₆ octahedron, uneven bonds, angles 76 to 104°]", "O1": "2 Ti at 1.97 Å (162° apart) and 4 Sr (2 at 2.51 to 2.59 and 2 at 2.95 to 2.96 Å)", "O2": "2 Ti at 1.83 and 2.08 Å (168° apart), 2 Sr at 2.57 and 2.62 Å and 1 Bi at 3.00 Å", "O3": "2 Ti at 1.86 and 2.09 Å (157° apart), 1 Bi at 2.47 Å and 2 Sr at 2.71 and 3.16 Å", "O4": "2 Ti at 1.99 and 2.30 Å and 2 Bi at 2.24 and 2.47 Å", "O5": "2 Ti at 1.93 and 2.11 Å and 2 Bi at 2.32 and 2.57 Å", "O6": "2 Ti at 1.90 and 2.06 Å (157° apart) and 1 Bi at 2.32 Å", "O7": "1 Ti at 1.76 Å and 2 Bi at 2.48 and 2.56 Å", "O8": "4 Bi at 2.18 to 2.55 Å"}, "shortest_distances_of_other_pairs_Å": {"Bi–Ti": 3.18, "Sr–Ti": 3.33, "Bi–Bi": 3.7, "Sr–Sr": 3.84, "Ti–Ti": 3.88}, "lowest_mixture_of_other_formulas": [{"formula": "Bi4Ti3O12", "space_group": "Aea2", "share_of_atoms": 0.792, "formation_energy_eV_per_atom": -2.29, "structure_is_from": "the Materials Project"}, {"formula": "SrTiO3", "space_group": "I4/mcm", "share_of_atoms": 0.208, "formation_energy_eV_per_atom": -3.454, "structure_is_from": "the Materials Project"}], "energy_above_that_mixture_meV_per_atom": 3}, "measured": ["Measured: density 7.4456 g/cm³ (orthorhombic, four-layer bismuth layer structure, ceramic, X-ray density, X-ray diffraction)."], "notes_on_the_results": {"notes": ["DFT reaches this structure both by itself and after a learned potential has taken the relaxation's first steps. No distortion of lower symmetry was looked for, except any that an order of spins or orbitals brings, so the crystal may be unstable against one.", "Through its 12 O, Sr shares faces with 4 Sr and 8 Ti, edges with 2 Bi, and corners with 4 Sr and 4 Bi. Through its 7 O, Bi1 shares faces with 2 Ti, edges with 1 Sr and 3 Ti, and corners with 2 Sr, 4 Bi and 2 Ti. Through its 6 O, Bi2 shares edges with 6 Bi, and corners with 2 Bi (Bi–O–Bi 116°) and 2 Ti. Through its 6 O, Ti1 shares faces with 4 Sr and 1 Bi, an edge with 1 Bi, and corners with 1 Bi and 6 Ti (Ti–O–Ti 157 to 168°). Through its 6 O, Ti2 shares a face with 1 Bi, edges with 2 Bi, and corners with 3 Bi and 5 Ti (Ti–O–Ti 148 to 157°).", "The formation energy is relative to fcc Sr (ferromagnetic in r²SCAN, unlike the real metal; the moments lower that metal by about 8 meV per Sr atom), rhombohedral Bi, ω-Ti (lower in r²SCAN than its usual form) and O₂ molecules.", "No moments survive from a start with parallel spins.", "The band gap is indirect, from a point near k = (0, 0.2, 0) to Γ. At their nearest, the two edges' k-points lie 0.23 Å⁻¹ apart. The least direct gap lies at Γ. Here k is in the reciprocal axes of the conventional cell.", "Its band edges weren't searched for again with spin–orbit coupling, so its gap with that may be too wide.", "Without spin–orbit coupling, a wide gap in r²SCAN of an oxide of Bi is typically within about 10% of the measured edge of absorption."]}, "run_times": {"relaxation_and_ground_state": ["The learned potential PET-MAD, first guess at the structure, which DFT may not use (48 atoms): 33 s on 4 vCPUs (AMD EPYC).", "r²SCAN single point, 3 runs (48 atoms): from 74 s (20 k-points, spin-polarised) to 1.7 min (100 k-points) on 4 vCPUs, summing to 4.5 min.", "r²SCAN relaxation, 2 runs (48 atoms, 20 k-points): 70 s (8 steps) and 5.0 min (9 steps) on 4 vCPUs.", "r²SCAN single point with band energies, 2 runs (48 atoms, 20 k-points): 82 s (bands at 11 k-points) and 2.6 min (bands at 43 k-points) on 4 vCPUs.", "r²SCAN single point (48 atoms, 20 k-points): 24 s on 4 vCPUs (AMD EPYC 9R45).", "r²SCAN+SOC single point with band energies (48 atoms, 20 k-points, bands at 11 k-points): 95 s on 16 vCPUs (AMD EPYC).", "Together these used 88 vCPU-minutes."]}}